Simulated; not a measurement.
{"formula": "KHF2", "space_group": "I4/mcm", "property": "point defect", "of": {"defect": "Cl on F's site"}, "method": {"name": "r²SCAN supercell at one k-point, searched from several starting structures in PBEsol, relaxed in VASP, given its energies by single points in our DFT code, corrected for its size, and set against HSE06's band edges", "program": "VASP 6.6.1 for the supercells' structures, with our DFT code for their energies, our DFT code for the band edges and the permittivity, and pydefect 0.10.1 for the correction", "known_error": "This sort of defect wasn't checked systematically, but donors' levels deeper than 0.1 eV were 0.4 eV from measured ones on average, and anion vacancies' 0.6 eV; formation energies were 0.5 eV off for Schottky and Frenkel pairs, nearly all in halides, and a like calculation of neutral oxygen vacancies was 0.8 eV off. All those tests but the oxygen vacancies' had VASP's energies for the supercells, and not our DFT code's. The cells weren't relaxed again in our DFT code, which would usually change the energies only slightly. A capture's relaxation and emission peak are more sensitive to that."}, "notes": ["Charges from +2 to −2 were calculated, in a supercell of 64 atoms whose images lie 10.4 Å apart. There, at one mean-value k-point, away from Γ, VASP relaxed 15 defect structures with PBEsol, and then, with r²SCAN, the best at each charge that the defect held. A relaxation stops, often at its first step in the second functional, once it is predicted to gain under 4 meV more in the first or 8 meV in the second, and that gain is counted. One that runs out of steps may have up to 50 meV left. The size correction (after Kumagai and Oba) uses a static permittivity of 4.5 to 6.9 by axis.", "The remaining notes are on the crystal's structure and ground state.", "The gap of a halide in r²SCAN is typically 25 to 35% too narrow, by our tests."], "structure": {"cell": {"a": 5.615, "c": 6.731}, "sites": [["K", "4a", 0, 0, 0.25], ["H", "4d", 0, 0.5, 0], ["F", "8h", 0.1434, 0.6434, 0]], "relaxed_in": "r²SCAN", "starting_structure": "a measured one from the Crystallography Open Database"}, "values": {"host_band_gap_eV": 9.4, "stable_charges": [2, 0], "transition_levels": [{"charges": "+2/0", "above_valence_band_eV": 1.96, "below_conduction_band_eV": 7.44}], "formation_energy_with_fermi_level_at_valence_band_top_eV": {"+2": null, "+1": -1.04, "0": 0.78}, "formation_energy_with_fermi_level_in_mid_gap_eV": 0.78, "growth_for_these_energies": {"favours_the_defect": "most", "chemical_potentials_from_elements_at_0_K_eV": {"Cl": -1.2, "F": -2.86}, "in_equilibrium_with": ["Cl₂ gas at 1000 K and 1 bar", "H₂ gas at 1000 K and 1 bar", "solid KCl from the Materials Project"]}}, "ground_state": {"method": "r²SCAN", "program": "our DFT code", "energy_above_hull_meV_per_atom": 0, "magnetic_order": "none"}, "notes_on_the_results": {"notes": ["Aligned by the mean electrostatic potential, HSE06's valence-band top lies 1.09 eV below r²SCAN's, and its conduction-band bottom 0.31 eV above r²SCAN's, whose gap is 7.99 eV with the supercell's settings. Unless it is said below, a deep level stays put while those edges move, so its depth changes by that edge's shift.", "The formation energies and levels are from single points in our DFT code with r²SCAN, at the same k-point, on the structures that VASP relaxed: the perfect cell's and the defect's at charges of +2, +1 and 0. The elements' energies are our DFT code's too, as the chemical potentials are. The structures, the spins, the orbitals that decide which states count and the relaxation that follows a capture are VASP's. So are r²SCAN's own gap and band edges above, and the energy by which the perfect crystal traps a carrier, which therefore compares only roughly with the energies here.", "The level (+2/0) takes more than one electron at once (negative U), and there the charge +1 lies 0.15 eV higher.", "At a charge of 0, it has 1 H at 1.61 Å, where F had 1 H at 1.14 Å. At a charge of +2, it has 1 H at 1.67 Å and 2 F at 1.83 to 1.86 Å, where F had 1 H at 1.14 Å, and lies 0.6 Å off the site, and 3 H atoms have moved 1.0 to 1.1 Å off their sites.", "Cl₂, F₂ and H₂ are taken as no richer than at 1000 K and 1 bar, and all else is at 0 K. With the Fermi level near enough to the valence-band top its energy is below zero, so it would form until it had pushed the Fermi level back. The supercell's shape and volume were held, and the strain around this Cl reaches its images, so the formation energies may be too high or too low.", "By this method, the last hole at a charge of +2 is bound hardly more deeply, if at all, than one that traps itself in the perfect crystal, which gains 2.24 eV with its self-interaction avoided. So it may belong or pass to the host, and that charge may not be stable. An electron that might trap itself beside it wasn't sought. Only the nearest neighbours are listed, so longer bonds may be left out. HSE06 often makes so wide a gap too narrow, by a few tenths of an eV or, in the widest, by over 2 eV, so levels may lie further from one edge or both than is given, and one just inside the true gap may be missed. The edges' error also passes into the formation energies of charged states, and of those with a shallow or localised carrier.", "At one or more charges, the potentials at the distant atoms, on which the correction for the supercell's size is aligned, disagree among themselves. So that correction is unusually uncertain there, and the values that it's likeliest to spoil aren't given.", "With two or more holes, this defect may have a lower structure than the search found, since the atoms around it can then bond or move in more ways than were tried. So the values that this is likeliest to change aren't given, and the others are for the structures that were found."]}, "run_times": {"this_property": ["Our DFT code, r²SCAN single point (8 atoms, 5×5×5 k-mesh): 5 s on 4 vCPUs (AMD EPYC).", "Our DFT code, HSE06 single point with band energies, 2 runs (8 atoms, 75 k-points): 11 s (bands at 1 k-point) and 13 s (bands at 2 k-points) on 16 vCPUs (AMD EPYC).", "Our DFT code, r²SCAN single point with band energies (8 atoms, 6×6×6 k-mesh, bands at 4 k-points): 6 s on 4 vCPUs (AMD EPYC).", "Our DFT code, r²SCAN DFPT Γ-point phonons, permittivity and Born charges with their ground state (8 atoms, 5×5×5 k-mesh, further k-points of its own for the field's response): 14 s on 16 vCPUs (AMD EPYC).", "pydefect, finite-size charge corrections, 17 runs: 2 to 3 s each on 4 vCPUs (AMD EPYC), summing to 41 s.", "Our DFT code, r²SCAN single point, 4 runs (64 atoms, 1 k-point): from 30 s to 57 s (spin-polarised, charged cell) on 4 vCPUs (Intel Xeon), summing to 2.6 min.", "Its runs, timed or not, include those on the perfect crystal, and any on an element, but not those behind its hull of competing phases."]}}